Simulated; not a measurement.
{"formula": "LaMnC", "space_group": "P4/nmm", "property": "orbital make-up of the electronic states", "method": {"name": "r²SCAN+rVV10, with Löwdin's projections of the states", "program": "our DFT code", "known_error": "In our tests on 61 crystals, our DFT code and VASP agreed within 0.05 eV on a centre and 1 point on a share nine times in ten, but another choice of orbitals often changes a share by 10 to 60% of itself, and typically moves a centre by 0.1 eV, or by 0.3 for an early metal's d and 0.7 for a metal's p."}, "notes": ["Our DFT code projects the states on free atoms' orbitals, made orthogonal by Löwdin's method, and our own script averages over energy, so counts and shares are approximate.", "A shell's centre is the mean energy of the middle 80% of its filled states, over all its element's atoms, and its marks are the means around their 10% and 90% points. Its count includes its share of the bonds, so a formally empty shell has one too.", "Energies are from the Fermi level, and states are counted down to −12 eV, or −17 for La 5d and C 2p. A shell may have gaps between its marks, so its centre is a mean and needn't be a level. Weight in a distant band can pull a mark far out, and the centre too.", "Densities of states are of both spins, and are converged to about 5%, except beside narrow peaks and in dips. Those at the Fermi level are averaged over about 0.1 eV, so beside a steep edge they take in its tail.", "The rest of the states lies in shells that aren't named, such as most elements' outer s, or in no orbital, as between the atoms. Most metals' empty p shells aren't projected on, so their neighbours' counts and shares take in part of that weight.", "The d shell of La is wide enough to take in part of the neighbours' states, so its weight in the filled states and at the Fermi level can be too high.", "The f shell of La is empty in the free atom, so its count is mixed in from other states, and its weight in the filled states and at the Fermi level depends much on the projection.", "The remaining notes are on the crystal's structure and ground state.", "r²SCAN+rVV10 can give a metal moments that are too large, or that the real one lacks, and can choose the wrong order."], "caution": "The crystal's structure or ground state is in some doubt; see the notes after the results.", "values": {"filled_shells": {"La 5d": {"electrons_per_atom": 2.2, "centre_eV": -2.0, "lower_mark_eV": null, "upper_mark_eV": -0.2}, "La 4f": {"electrons_per_atom": 0.2, "centre_eV": -1.83, "lower_mark_eV": -5.8, "upper_mark_eV": -0.2}, "Mn 3d": {"electrons_per_atom": 5.7, "centre_eV": -2.59, "lower_mark_eV": -5.5, "upper_mark_eV": -0.7}, "C 2p": {"electrons_per_atom": 3.3, "centre_eV": -3.91, "lower_mark_eV": -5.4, "upper_mark_eV": -2.1}}, "states_at_the_fermi_level_per_eV_per_atom": 0.65, "mean_states_per_eV_per_atom_in_ranges_from_the_fermi_level": {"−1.5 to 0 eV": 0.82, "−0.3 to 0 eV": 0.62, "0 to 0.3 eV": 0.6, "0 to 1.5 eV": 0.77}, "shares_at_the_fermi_level_percent": {"La 5d": 48, "Mn 3d": 34, "La 4f": 5, "C 2p": 5, "the rest": 8}, "states_at_the_fermi_level_per_eV_per_atom_of_its_element": {"La 5d": 0.93, "La 4f": 0.1, "Mn 3d": 0.66, "C 2p": 0.1}}, "structure": {"origin_choice": 2, "cell": {"a": 3.416, "c": 8.945}, "sites": [["La", "2c", 0.25, 0.25, 0.2899], ["Mn", "2a", 0.75, 0.25, 0], ["C", "2c", 0.25, 0.25, 0.8754]], "relaxed_in": "r²SCAN+rVV10", "starting_structure": "a calculated one from the Alexandria database"}, "ground_state": {"method": "r²SCAN+rVV10", "program": "our DFT code", "energy_above_hull_meV_per_atom": 50, "magnetic_order": "ferromagnetic", "kind_of_order_is_decided_in_this_method": false}, "notes_on_the_results": {"notes": ["Part of La 5d lies far down, among the s bands, which pull its lower mark down to −7.3 eV, so that isn't given as a value.", "Within 1.5 eV of the Fermi level the density of states, per eV and atom and averaged over about 0.1 eV, is highest (1.50) at the upper end of that range. Within 1.5 eV of the Fermi level it is lowest (0.52) at +0.40 eV.", "The remaining notes are on the crystal's structure and ground state.", "The magnetic order is undecided, since the lowest states are too close to rank with confidence."]}, "run_times": {"this_property": ["Our DFT code, r²SCAN+rVV10 single point with density of states (6 atoms, 400 k-points, 2,888-point k-mesh for the density of states, spin-polarised): 32 s on 16 vCPUs (Intel Xeon)."]}}